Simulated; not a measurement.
{"formula": "Cs2CaZnF6", "space_group": "P-3m1", "property": "band gap", "method": {"name": "HSE06, without phonons or spin–orbit coupling, but for the values that name the coupling", "program": "dft"}, "values": {"band_gap_eV": 7.38, "gap_type": "direct", "valence_top_at": "Γ", "conduction_bottom_at": "Γ", "least_direct_gap_eV": 7.38, "band_gap_with_spin_orbit_eV": 7.37}, "structure": {"cell": {"a": 6.372, "c": 5.748}, "sites": [["Cs", "2d", "1/3", "2/3", 0.3283], ["Ca", "1a", 0, 0, 0], ["Zn", "1b", 0, 0, 0.5], ["F", "6i", 0.1442, 0.8558, 0.723]], "relaxed_in": "r²SCAN", "starting_structure": "a calculated one from the Alexandria database"}, "ground_state": {"method": "r²SCAN", "program": "dft", "energy_above_hull_meV_per_atom": 84, "band_gap_eV": 5.9, "magnetic_order": "none"}, "notes_on_the_results": {"notes": ["The gap with spin–orbit coupling is HSE06's, less the 0.01 eV that the coupling takes from the gap in r²SCAN on this structure."], "on_the_method": {"known_error": "In our tests on 19 halides to which it gave over 6 eV, HSE06 was 2 eV narrower than the measured gap on average."}}, "run_times": {"this_property": ["HSE06 single point with band energies (10 atoms, 36 k-points, bands at 3 k-points): 22 s on 16 vCPUs (Intel Xeon).", "r²SCAN+SOC single point with band energies (10 atoms, 48 k-points, with a search for the band edges over many further k-points): 9 s on 16 vCPUs (Intel Xeon).", "Together these used 8.3 vCPU-minutes.", "Of these, the runs added for a study of the band edges with spin–orbit coupling (methods run: r²SCAN+SOC) used 2.4 vCPU-minutes.", "A calculation may also rest on runs that weren't added for it."]}}